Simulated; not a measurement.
{"material": "ScAg on 4H-SiC(0001)", "family": "contacts to silicon carbide", "design": {"semiconductor": "4H-SiC", "face": "(0001)", "contact": "ScAg"}, "name": "ScAg on 4H-SiC(0001)", "semiconductor": "4H-SiC", "semiconductor_face": "(0001)", "contact": "ScAg", "contact_structure": "relaxed from COD 1509537", "contact_space_group": "Pm-3m", "spin": "none, so any magnetic order is left out", "terminating_element": null, "segregated_element": null, "method": "Periodic cells of alternating semiconductor and contact, each with two interfaces and its own orientation of the contact, which takes the strain. The learned potential PET-MAD chose each cell's endings and arrangement. Our DFT code then relaxed all but the semiconductor's middle in r²SCAN (PAW, 480 eV). A barrier joins r²SCAN's Fermi level to the bulk's HSE06 band edges through the electrostatic potential in that middle, with spin–orbit coupling in the valence edge. It is the named face's, and the interface energy is the mean of that face's and the opposite one's. The interface energy is against the bulk semiconductor and the strained contact, whose strain energy is the learned potential's, at the chemical potentials given, which are in the middle of any range that is left free, and against the pure element for any added atoms. That with no reservoir has each cell at the potentials that favour it least, of those that the two crystals allow. A relaxation has settled once its forces are under 0.12 eV/Å and the next step promises under 0.03 eV, or once they are under 0.35 eV/Å and two steps have gained under 0.03 eV.", "check_against_measurements": {"summary": "This method failed its comparison with measurements on such contacts. Against 8 published barriers of cleanly laid or reacted contacts on bare 6H-SiC, it was 0.39 eV off (root mean square), and 0.18 eV too high on average. Seven more, on oxygen-covered 3C-SiC, were 0.71 eV too low. Over all 15, the difference between two contacts was 0.51 eV off, which is worse than the 0.41 eV of predicting none, and had the right sign in only 12 of 23 pairs that differ by 0.2 eV or more. Most compounds, and interface energies, are unchecked. The calculated gaps are 0.11 to 0.14 eV under the measured ones in Hara's thesis (Kyoto University). So these values are this method's, and aren't known to be a real contact's.", "properties": {}}, "notes": ["on this polar face the barrier is rough, as the potential's slope in the semiconductor's middle is followed in a straight line to the face", "every interface is clean and at 0 K; the search lets the outer 3 to 4 Å of each crystal mix, which for a reactive metal can take up most or all of the contact, as that may be only 11 Å thick", "the search is short and can miss the lowest arrangement, and the barriers have no image lowering or band bending", "the k-mesh is shifted to leave out the zone's centre, so states at a band's very edge aren't sampled; a negative barrier means that the Fermi level lies in the band, and its size is rough", "VASP supplied the band edges' small steps from the k-mesh to the true extrema, and the spin–orbit shift", "the search could add or remove outer atoms, so the element that meets the contact needn't be the one that usually ends this face"], "electron_barrier_eV": 1.48, "hole_barrier_eV": 1.65, "hse06_band_gap_eV": 3.14, "interface_energy_J_per_m2": 0.97, "interface_energy_with_no_reservoir_J_per_m2": 1.13, "values_are": "means over the cells", "cells_without_a_result": 0, "barrier_standard_error_eV": 0.25, "barrier_standard_error_is": "from these cells' scatter", "chemical_potentials_against_the_elements_eV": {"Si": -0.36, "C": -0.36, "Sc": -0.29, "Ag": -0.29}, "cells": [{"contact_face": "(110)", "contact_strains_percent": [6.1, -6.4], "area_angstrom2": 65.5, "formula": "C72Ag21Sc27Si72", "electron_barrier_eV": 1.15, "hole_barrier_eV": 1.99, "interface_energy_J_per_m2": 0.68, "rough_electron_barrier_at_the_opposite_face_eV": 0.99, "k_mesh": [4, 4, 1], "largest_force_eV_per_angstrom": 0.076, "relaxation_settled": true, "thickest_mixed_layer_angstrom": 0.0, "contact_atoms": 48, "contact_atoms_over_3.6_angstrom_from_the_semiconductors": 32, "structure_from_the_learned_potential": {"lattice_angstrom": [[-6.152, 0.0, 0.0], [3.076, -10.655, 0.0], [-0.411, 3.286, 37.209]], "species": ["Sc", "Sc", "Sc", "Sc", "Ag", "Ag", "Ag", "Ag", "Ag", "Ag", "Sc", "Sc", "Sc", "Sc", "Sc", "Sc", "C", "C", "C", "C", "C", "C", "C", "C", "Si", "Si", "Si", "Si", "Si", "Si", "Si", "Si", "C", "C", "C", "C", "C", "C", "C", "C", "Si", "Si", "Si", "Si", "Si", "Si", "Si", "Si", "C", "C", "C", "C", "C", "C", "C", "C", "Si", "Si", "Si", "Si", "Si", "Si", "Si", "Si", "C", "C", "C", "C", "C", "C", "C", "C", "Si", "Si", "Si", "Si", "Si", "Si", "Si", "Si", "C", "C", "C", "C", "C", "C", "C", "C", "Si", "Si", "Si", "Si", "Si", "Si", "Si", "Si", "C", "C", "C", "C", "C", "C", "C", "C", "Si", "Si", "Si", "Si", "Si", "Si", "Si", "Si", "C", "C", "C", "C", "C", "C", "C", "C", "Si", "Si", "Si", "Si", "Si", "Si", "Si", "Si", "C", "C", "C", "C", "C", "C", "C", "C", "Si", "Si", "Si", "Si", "Si", "Si", "Si", "Si", "C", "C", "C", "C", "C", "C", "C", "C", "Si", "Si", "Si", "Si", "Si", "Si", "Si", "Si", "Sc", "Sc", "Sc", "Sc", "Sc", "Ag", "Ag", "Ag", "Ag", "Sc", "Sc", "Ag", "Ag", "Ag", "Sc", "Sc", "Ag", "Ag", "Ag", "Ag", "Sc", "Sc", "Sc", "Sc", "Ag", "Ag", "Ag", "Ag", "Sc", "Sc", "Sc", "Sc"], "cartesian_positions_angstrom": [[0.672, -8.793, -14.835], [-1.104, -6.11, -14.828], [-4.953, -0.807, -14.787], [-3.071, -3.493, -14.803], [-1.838, -0.933, -14.59], [-2.463, -8.7, -14.612], [-4.107, -6.178, -14.606], [-0.05, -3.427, -14.481], [1.844, -9.8, -12.568], [0.13, -7.168, -12.543], [-4.654, -4.489, -12.14], [-3.111, -1.733, -12.091], [-1.542, -4.481, -12.042], [-1.345, -9.727, -12.02], [-3.078, -7.199, -12.029], [-0.007, -1.705, -12.047], [-3.076, -5.352, -10.466], [-1.545, -2.646, -10.451], [-4.62, -2.666, -10.442], [-1.558, -8.034, -10.413], [-0.001, -5.295, -10.411], [-3.092, -0.005, -10.39], [-6.128, -0.018, -10.397], [1.569, -7.975, -10.379], [-1.503, -6.258, -9.776], [-3.081, -3.558, -9.78], [0.041, -8.862, -9.77], [-1.547, -0.848, -9.759], [1.514, -6.219, -9.759], [-3.094, -8.916, -9.732], [-0.005, -3.536, -9.743], [-4.609, -0.892, -9.716], [-1.541, -6.22, -7.891], [-3.078, -3.557, -7.896], [-0.0, -8.88, -7.88], [-1.539, -0.89, -7.876], [1.54, -6.208, -7.876], [-0.004, -3.544, -7.869], [-3.076, -8.888, -7.856], [-4.615, -0.898, -7.848], [-1.54, -4.445, -7.248], [0.001, -7.105, -7.242], [-3.077, -7.107, -7.241], [-4.615, -4.439, -7.24], [-3.072, -1.782, -7.238], [-1.533, -9.768, -7.232], [1.534, -9.768, -7.23], [-0.005, -1.774, -7.226], [1.536, -9.769, -5.346], [0.0, -7.103, -5.355], [-1.539, -4.442, -5.36], [-1.535, -9.767, -5.348], [-3.075, -7.102, -5.354], [-4.612, -4.438, -5.354], [-0.002, -1.776, -5.344], [-3.073, -1.781, -5.353], [-3.076, -8.879, -4.722], [1.538, -6.215, -4.723], [-0.001, -3.554, -4.722], [-0.0, -8.879, -4.719], [-1.538, -6.217, -4.722], [-3.075, -3.554, -4.721], [-4.612, -0.889, -4.721], [-1.539, -0.889, -4.717], [-3.076, -8.879, -2.836], [1.538, -6.215, -2.836], [0.0, -3.552, -2.836], [0.0, -8.879, -2.836], [-1.538, -6.215, -2.836], [-3.076, -3.552, -2.836], [-4.614, -0.888, -2.836], [-1.538, -0.888, -2.836], [-1.538, -7.991, -2.205], [-3.076, -5.327, -2.205], [-4.614, -2.664, -2.205], [1.538, -7.991, -2.205], [0.0, -5.327, -2.205], [-1.538, -2.664, -2.205], [-3.076, 0.0, -2.205], [0.0, 0.0, -2.205], [-1.538, -7.991, -0.312], [-3.076, -5.327, -0.312], [-4.614, -2.664, -0.312], [1.538, -7.991, -0.312], [0.0, -5.327, -0.312], [-1.538, -2.664, -0.312], [-3.076, 0.0, -0.312], [0.0, 0.0, -0.312], [-3.076, -8.879, 0.312], [1.538, -6.215, 0.312], [0.0, -3.552, 0.312], [0.0, -8.879, 0.312], [-1.538, -6.215, 0.312], [-3.076, -3.552, 0.312], [-4.614, -0.888, 0.312], [-1.538, -0.888, 0.312], [-3.076, -8.879, 2.199], [1.538, -6.215, 2.199], [0.0, -3.552, 2.199], [0.0, -8.879, 2.199], [-1.538, -6.215, 2.199], [-3.076, -3.552, 2.199], [-4.614, -0.888, 2.199], [-1.538, -0.888, 2.199], [1.538, -9.767, 2.83], [0.0, -7.103, 2.83], [-1.538, -4.44, 2.83], [-1.538, -9.767, 2.83], [-3.076, -7.103, 2.83], [-4.614, -4.44, 2.83], [0.0, -1.776, 2.83], [-3.076, -1.776, 2.83], [1.538, -9.765, 4.737], [0.002, -7.107, 4.73], [-1.536, -4.441, 4.725], [-1.537, -9.761, 4.731], [-3.073, -7.101, 4.73], [-4.614, -4.439, 4.731], [-0.002, -1.773, 4.731], [-3.075, -1.772, 4.722], [-3.074, -8.873, 5.353], [1.537, -6.218, 5.348], [-0.003, -3.551, 5.347], [0.0, -8.879, 5.361], [-1.531, -6.217, 5.348], [-3.071, -3.548, 5.336], [-4.611, -0.883, 5.341], [-1.542, -0.888, 5.352], [-4.613, -0.88, 7.229], [-3.071, -3.544, 7.222], [-1.527, -6.217, 7.244], [-0.007, -3.551, 7.244], [1.538, -6.219, 7.244], [-3.072, -8.872, 7.252], [-1.549, -0.89, 7.253], [0.0, -8.88, 7.274], [-4.612, -2.658, 7.832], [-3.07, -5.319, 7.831], [-0.002, -0.002, 7.849], [0.007, -5.324, 7.874], [1.544, -7.993, 7.887], [-1.543, -2.663, 7.881], [-3.085, -0.004, 7.892], [-1.537, -7.985, 7.892], [-4.615, -2.657, 9.704], [-0.009, -0.014, 9.724], [-3.065, -5.309, 9.695], [0.018, -5.318, 9.792], [1.551, -8.006, 9.81], [-1.54, -7.975, 9.82], [-3.104, -0.009, 9.827], [-1.554, -2.66, 9.819], [1.588, -6.207, 10.376], [0.028, -3.527, 10.38], [-3.061, -8.925, 10.41], [-4.659, -0.922, 10.414], [-3.114, -3.56, 10.388], [-0.005, -8.879, 10.427], [-1.534, -0.868, 10.424], [-1.546, -6.167, 10.409], [1.56, -7.922, 12.533], [-1.533, -7.941, 12.564], [0.202, -5.247, 12.522], [-3.114, -0.015, 12.644], [-1.402, -2.637, 12.601], [3.032, -10.6, 12.719], [-4.401, -2.655, 12.696], [-2.812, -5.312, 12.634], [-3.234, -6.992, 14.971], [-5.581, -1.557, 15.12], [-3.711, -4.247, 15.077], [-1.539, -9.493, 15.049], [-0.721, -4.147, 15.089], [-2.569, -1.665, 15.12], [-0.177, -6.971, 15.264], [1.645, -9.629, 15.218], [-0.304, -0.275, 17.682], [0.271, -8.146, 17.892], [-4.56, -2.707, 17.711], [-1.92, -5.58, 17.313], [-3.499, -0.129, 17.436], [-2.845, -8.176, 17.548], [-1.467, -2.855, 17.576], [1.157, -5.504, 17.658], [-1.442, -9.604, 19.856], [-4.342, -6.742, 20.224], [-2.624, -1.396, 19.856], [-0.134, -4.179, 19.842], [1.645, -9.5, 20.115], [-1.232, -6.761, 19.9], [-5.627, -1.509, 20.17], [-3.292, -4.14, 20.038]]}, "structure_relaxed_in_r2scan": {"lattice_angstrom": [[-6.152, 0.0, 0.0], [3.076, -10.655, 0.0], [-0.495, 3.249, 37.218]], "species": ["Sc", "Sc", "Sc", "Sc", "Ag", "Ag", "Ag", "Ag", "Ag", "Ag", "Sc", "Sc", "Sc", "Sc", "Sc", "Sc", "C", "C", "C", "C", "C", "C", "C", "C", "Si", "Si", "Si", "Si", "Si", "Si", "Si", "Si", "C", "C", "C", "C", "C", "C", "C", "C", "Si", "Si", "Si", "Si", "Si", "Si", "Si", "Si", "C", "C", "C", "C", "C", "C", "C", "C", "Si", "Si", "Si", "Si", "Si", "Si", "Si", "Si", "C", "C", "C", "C", "C", "C", "C", "C", "Si", "Si", "Si", "Si", "Si", "Si", "Si", "Si", "C", "C", "C", "C", "C", "C", "C", "C", "Si", "Si", "Si", "Si", "Si", "Si", "Si", "Si", "C", "C", "C", "C", "C", "C", "C", "C", "Si", "Si", "Si", "Si", "Si", "Si", "Si", "Si", "C", "C", "C", "C", "C", "C", "C", "C", "Si", "Si", "Si", "Si", "Si", "Si", "Si", "Si", "C", "C", "C", "C", "C", "C", "C", "C", "Si", "Si", "Si", "Si", "Si", "Si", "Si", "Si", "C", "C", "C", "C", "C", "C", "C", "C", "Si", "Si", "Si", "Si", "Si", "Si", "Si", "Si", "Sc", "Sc", "Sc", "Sc", "Sc", "Ag", "Ag", "Ag", "Ag", "Sc", "Sc", "Ag", "Ag", "Ag", "Sc", "Sc", "Ag", "Ag", "Ag", "Ag", "Sc", "Sc", "Sc", "Sc", "Ag", "Ag", "Ag", "Ag", "Sc", "Sc", "Sc", "Sc"], "cartesian_positions_angstrom": [[0.818, -8.707, -14.887], [-1.055, -6.04, -14.94], [-5.038, -0.748, -14.801], [-3.113, -3.445, -14.769], [-1.97, -0.861, -14.717], [-2.332, -8.612, -14.579], [-3.993, -6.144, -14.603], [-0.093, -3.373, -14.443], [1.969, -9.852, -12.678], [0.095, -7.121, -12.668], [-4.649, -4.482, -12.183], [-3.109, -1.712, -12.121], [-1.562, -4.48, -12.046], [-1.274, -9.71, -12.018], [-3.108, -7.219, -12.008], [0.016, -1.724, -12.043], [-3.079, -5.362, -10.477], [-1.542, -2.645, -10.451], [-4.624, -2.663, -10.458], [-1.561, -8.034, -10.398], [-0.005, -5.302, -10.41], [-3.089, -0.005, -10.372], [-6.137, -0.014, -10.394], [1.56, -7.986, -10.383], [-1.505, -6.258, -9.78], [-3.087, -3.553, -9.808], [0.041, -8.867, -9.759], [-1.544, -0.854, -9.762], [1.505, -6.224, -9.766], [-3.094, -8.923, -9.734], [-0.006, -3.544, -9.761], [-4.613, -0.89, -9.737], [-1.542, -6.222, -7.889], [-3.079, -3.56, -7.908], [-0.001, -8.882, -7.869], [-1.54, -0.894, -7.872], [1.537, -6.212, -7.876], [-0.005, -3.544, -7.875], [-3.081, -8.892, -7.85], [-4.618, -0.902, -7.854], [-1.542, -4.446, -7.258], [-0.001, -7.108, -7.243], [-3.079, -7.11, -7.245], [-4.616, -4.441, -7.251], [-3.075, -1.786, -7.247], [-1.537, -9.773, -7.235], [1.532, -9.775, -7.23], [-0.007, -1.777, -7.232], [1.534, -9.774, -5.342], [-0.002, -7.106, -5.351], [-1.541, -4.444, -5.361], [-1.537, -9.773, -5.345], [-3.077, -7.107, -5.352], [-4.614, -4.44, -5.356], [-0.003, -1.78, -5.344], [-3.076, -1.786, -5.353], [-3.077, -8.883, -4.722], [1.537, -6.216, -4.725], [-0.002, -3.555, -4.724], [-0.002, -8.882, -4.72], [-1.54, -6.218, -4.724], [-3.077, -3.556, -4.724], [-4.614, -0.893, -4.722], [-1.541, -0.893, -4.72], [-3.076, -8.879, -2.836], [1.538, -6.215, -2.836], [0.0, -3.552, -2.836], [0.0, -8.879, -2.836], [-1.538, -6.215, -2.836], [-3.076, -3.552, -2.836], [-4.614, -0.888, -2.836], [-1.538, -0.888, -2.836], [-1.538, -7.991, -2.205], [-3.076, -5.327, -2.205], [-4.614, -2.664, -2.205], [1.538, -7.991, -2.205], [0.0, -5.327, -2.205], [-1.538, -2.664, -2.205], [-3.076, 0.0, -2.205], [0.0, 0.0, -2.205], [-1.538, -7.991, -0.312], [-3.076, -5.327, -0.312], [-4.614, -2.664, -0.312], [1.538, -7.991, -0.312], [0.0, -5.327, -0.312], [-1.538, -2.664, -0.312], [-3.076, 0.0, -0.312], [0.0, 0.0, -0.312], [-3.076, -8.879, 0.312], [1.538, -6.215, 0.312], [0.0, -3.552, 0.312], [0.0, -8.879, 0.312], [-1.538, -6.215, 0.312], [-3.076, -3.552, 0.312], [-4.614, -0.888, 0.312], [-1.538, -0.888, 0.312], [-3.076, -8.879, 2.199], [1.538, -6.215, 2.199], [0.0, -3.552, 2.199], [0.0, -8.879, 2.199], [-1.538, -6.215, 2.199], [-3.076, -3.552, 2.199], [-4.614, -0.888, 2.199], [-1.538, -0.888, 2.199], [1.538, -9.767, 2.83], [0.0, -7.103, 2.83], [-1.538, -4.44, 2.83], [-1.538, -9.767, 2.83], [-3.076, -7.103, 2.83], [-4.614, -4.44, 2.83], [0.0, -1.776, 2.83], [-3.076, -1.776, 2.83], [1.539, -9.769, 4.731], [0.002, -7.108, 4.725], [-1.538, -4.443, 4.723], [-1.537, -9.766, 4.726], [-3.074, -7.104, 4.726], [-4.614, -4.441, 4.728], [-0.001, -1.777, 4.727], [-3.076, -1.777, 4.719], [-3.074, -8.877, 5.353], [1.537, -6.219, 5.35], [-0.004, -3.552, 5.35], [0.001, -8.88, 5.358], [-1.532, -6.218, 5.349], [-3.073, -3.549, 5.343], [-4.612, -0.886, 5.345], [-1.542, -0.891, 5.352], [-4.613, -0.886, 7.23], [-3.072, -3.547, 7.228], [-1.528, -6.219, 7.242], [-0.007, -3.552, 7.241], [1.538, -6.222, 7.24], [-3.072, -8.877, 7.245], [-1.548, -0.892, 7.246], [0.002, -8.881, 7.26], [-4.614, -2.662, 7.847], [-3.071, -5.322, 7.846], [-0.003, -0.005, 7.857], [0.008, -5.325, 7.876], [1.545, -7.996, 7.886], [-1.543, -2.663, 7.884], [-3.084, -0.004, 7.886], [-1.537, -7.988, 7.888], [-4.615, -2.66, 9.724], [-0.01, -0.018, 9.733], [-3.068, -5.315, 9.709], [0.019, -5.321, 9.783], [1.555, -8.012, 9.8], [-1.538, -7.978, 9.798], [-3.1, 0.003, 9.801], [-1.551, -2.656, 9.813], [1.582, -6.219, 10.389], [0.018, -3.536, 10.385], [-3.054, -8.926, 10.419], [-4.65, -0.912, 10.437], [-3.107, -3.569, 10.423], [-0.008, -8.875, 10.427], [-1.551, -0.861, 10.431], [-1.543, -6.178, 10.431], [1.555, -7.899, 12.54], [-1.516, -7.965, 12.591], [0.25, -5.245, 12.529], [-3.156, -0.064, 12.689], [-1.377, -2.618, 12.592], [3.035, -10.564, 12.758], [-4.337, -2.685, 12.738], [-2.705, -5.337, 12.689], [-3.365, -6.968, 15.017], [-5.544, -1.555, 15.119], [-3.593, -4.207, 15.092], [-1.678, -9.464, 15.145], [-0.612, -4.106, 15.152], [-2.462, -1.653, 15.155], [-0.351, -6.936, 15.258], [1.543, -9.576, 15.244], [-0.317, -0.267, 17.582], [0.245, -8.149, 17.842], [-4.554, -2.721, 17.709], [-1.937, -5.552, 17.351], [-3.526, -0.137, 17.446], [-2.858, -8.143, 17.597], [-1.454, -2.836, 17.624], [1.159, -5.519, 17.607], [-1.444, -9.588, 19.859], [-4.296, -6.758, 20.192], [-2.7, -1.399, 19.9], [-0.078, -4.187, 19.791], [1.601, -9.525, 20.082], [-1.147, -6.776, 19.914], [-5.63, -1.487, 20.145], [-3.268, -4.182, 19.999]]}}, {"contact_face": "(111)", "contact_strains_percent": [-2.7, -2.7], "area_angstrom2": 57.4, "formula": "C63Ag18Sc20Si62", "electron_barrier_eV": 1.96, "hole_barrier_eV": 1.17, "interface_energy_J_per_m2": 1.27, "rough_electron_barrier_at_the_opposite_face_eV": 0.85, "k_mesh": [4, 4, 1], "largest_force_eV_per_angstrom": 0.042, "relaxation_settled": true, "thickest_mixed_layer_angstrom": 0.0, "contact_atoms": 38, "contact_atoms_over_3.6_angstrom_from_the_semiconductors": 23, "structure_from_the_learned_potential": {"lattice_angstrom": [[-1.538, 7.991, 0.0], [-6.152, -5.327, 0.0], [-0.345, 2.436, 36.04]], "species": ["Ag", "Ag", "Ag", "Sc", "Sc", "Ag", "Ag", "Ag", "Sc", "Sc", "Sc", "Sc", "Sc", "C", "C", "C", "C", "C", "C", "C", "Si", "Si", "Si", "Si", "Si", "Si", "Si", "C", "C", "C", "C", "C", "C", "C", "Si", "Si", "Si", "Si", "Si", "Si", "Si", "C", "C", "C", "C", "C", "C", "C", "Si", "Si", "Si", "Si", "Si", "Si", "Si", "C", "C", "C", "C", "C", "C", "C", "Si", "Si", "Si", "Si", "Si", "Si", "Si", "C", "C", "C", "C", "C", "C", "C", "Si", "Si", "Si", "Si", "Si", "Si", "Si", "C", "C", "C", "C", "C", "C", "C", "Si", "Si", "Si", "Si", "Si", "Si", "Si", "C", "C", "C", "C", "C", "C", "C", "Si", "Si", "Si", "Si", "Si", "Si", "Si", "C", "C", "C", "C", "C", "C", "C", "Si", "Si", "Si", "Si", "Si", "Si", "Si", "C", "C", "C", "C", "C", "C", "C", "Si", "Si", "Si", "Si", "Si", "Si", "Sc", "Ag", "Ag", "Ag", "Sc", "Sc", "Sc", "Ag", "Ag", "Ag", "Sc", "Sc", "Sc", "Ag", "Ag", "Ag", "Sc", "Sc", "Sc", "Ag", "Ag", "Ag", "Sc", "Sc", "Sc"], "cartesian_positions_angstrom": [[-2.545, 6.5, -14.769], [-4.669, -2.808, -14.931], [-4.144, 1.891, -14.755], [-1.254, 1.479, -14.966], [-6.181, -0.244, -14.841], [-2.255, 3.67, -13.569], [-6.644, 2.804, -13.576], [-3.373, -0.772, -13.579], [-4.635, 4.499, -12.302], [-5.954, -1.9, -12.068], [-1.671, 6.112, -11.989], [-4.651, 1.097, -11.988], [-1.541, 0.894, -11.913], [-6.153, -0.004, -10.481], [-4.563, -2.682, -10.429], [-3.115, 5.291, -10.427], [-4.628, 2.717, -10.416], [-3.099, 0.088, -10.429], [-1.615, 7.93, -10.422], [-1.448, 2.625, -10.422], [-1.55, 4.387, -9.792], [-4.576, -0.884, -9.791], [-6.187, 1.814, -9.777], [-6.084, -3.61, -9.749], [-1.63, -0.922, -9.747], [-3.059, 1.865, -9.747], [-4.612, 4.437, -9.678], [-1.535, 4.435, -7.898], [-6.158, 1.77, -7.891], [-4.616, -0.886, -7.898], [-6.138, -3.569, -7.868], [-1.559, -0.893, -7.868], [-3.07, 1.79, -7.869], [-4.614, 4.439, -7.825], [-6.148, -1.78, -7.254], [-1.544, 6.21, -7.253], [-4.615, 0.889, -7.253], [-1.537, 0.886, -7.24], [-6.151, 3.539, -7.218], [-3.066, 3.555, -7.221], [-3.088, -1.772, -7.22], [-1.538, 0.887, -5.354], [-3.071, 3.553, -5.343], [-6.15, -1.776, -5.362], [-1.539, 6.213, -5.362], [-3.081, -1.773, -5.342], [-4.615, 0.888, -5.362], [-6.152, 3.545, -5.342], [-6.152, -3.552, -4.721], [-1.534, 4.44, -4.721], [-4.617, -0.886, -4.721], [-6.153, 1.771, -4.721], [-1.537, -0.888, -4.721], [-3.076, 1.773, -4.722], [-4.613, 4.439, -4.717], [-6.152, -3.552, -2.836], [-1.538, 4.44, -2.836], [-4.614, -0.888, -2.836], [-6.152, 1.776, -2.836], [-1.538, -0.888, -2.836], [-3.076, 1.776, -2.836], [-4.614, 4.44, -2.836], [-4.614, -2.664, -2.205], [-6.152, 0.0, -2.205], [-3.076, 0.0, -2.205], [-4.614, 2.664, -2.205], [0.0, 0.0, -2.205], [-1.538, 2.664, -2.205], [-3.076, 5.327, -2.205], [-4.614, -2.664, -0.312], [-6.152, 0.0, -0.312], [-3.076, 0.0, -0.312], [-4.614, 2.664, -0.312], [0.0, 0.0, -0.312], [-1.538, 2.664, -0.312], [-3.076, 5.327, -0.312], [-6.152, -3.552, 0.312], [-1.538, 4.44, 0.312], [-4.614, -0.888, 0.312], [-6.152, 1.776, 0.312], [-1.538, -0.888, 0.312], [-3.076, 1.776, 0.312], [-4.614, 4.44, 0.312], [-6.152, -3.552, 2.199], [-1.538, 4.44, 2.199], [-4.614, -0.888, 2.199], [-6.152, 1.776, 2.199], [-1.538, -0.888, 2.199], [-3.076, 1.776, 2.199], [-4.614, 4.44, 2.199], [-1.538, 0.888, 2.83], [-3.076, 3.552, 2.83], [-6.152, -1.776, 2.83], [-1.538, 6.215, 2.83], [-3.076, -1.776, 2.83], [-4.614, 0.888, 2.83], [-6.152, 3.552, 2.83], [-1.537, 0.89, 4.723], [-3.075, 3.556, 4.725], [-6.15, -1.774, 4.723], [-1.537, 6.216, 4.723], [-3.077, -1.775, 4.724], [-4.613, 0.89, 4.723], [-6.15, 3.552, 4.724], [-6.149, -3.55, 5.347], [-1.535, 4.442, 5.352], [-4.615, -0.884, 5.352], [-6.151, 1.775, 5.352], [-1.539, -0.888, 5.347], [-3.075, 1.78, 5.348], [-4.614, 4.441, 5.355], [-6.143, -3.551, 7.234], [-1.542, -0.892, 7.234], [-3.078, 1.786, 7.235], [-6.156, 1.775, 7.242], [-4.612, -0.88, 7.243], [-1.533, 4.439, 7.243], [-4.613, 4.441, 7.238], [-3.073, 0.008, 7.857], [-1.543, 7.992, 7.856], [-1.533, 2.661, 7.857], [-6.151, 0.002, 7.888], [-4.604, -2.658, 7.891], [-3.077, 5.319, 7.891], [-4.622, 2.671, 7.893], [-0.013, 0.02, 9.762], [-3.056, 0.003, 9.764], [-1.548, 2.646, 9.764], [-4.678, -2.597, 9.736], [-2.989, 5.352, 9.737], [-4.64, 2.576, 9.74], [-6.153, 0.003, 9.839], [-6.129, -3.522, 10.363], [-1.523, -0.919, 10.363], [-3.114, 1.782, 10.367], [-4.595, -0.883, 10.397], [-6.168, 1.793, 10.401], [-1.545, 4.422, 10.398], [-4.614, 4.441, 10.884], [-3.029, -0.895, 12.567], [-2.342, 3.082, 12.565], [-6.928, 3.163, 12.57], [-4.618, 1.439, 13.308], [-1.998, 5.946, 13.322], [-5.678, -2.039, 13.316], [-4.613, 4.443, 13.951], [-1.537, 0.897, 14.251], [-6.147, 0.005, 15.362], [-3.385, -1.02, 15.401], [-6.642, 2.901, 15.418], [-2.256, 3.452, 15.408], [-2.412, 6.181, 16.67], [-4.223, 1.668, 16.674], [-5.67, -2.494, 16.676], [-6.303, 0.067, 18.369], [-1.513, 0.9, 17.398], [-4.583, 4.42, 17.527], [-3.728, -0.824, 18.158], [-6.702, 2.714, 18.286], [-2.062, 3.502, 18.257], [-3.158, 6.491, 19.741], [-3.762, 1.801, 19.657], [-5.356, -2.883, 19.662]]}, "structure_relaxed_in_r2scan": {"lattice_angstrom": [[-1.538, 7.991, 0.0], [-6.152, -5.327, 0.0], [-0.447, 2.444, 35.927]], "species": ["Ag", "Ag", "Ag", "Sc", "Sc", "Ag", "Ag", "Ag", "Sc", "Sc", "Sc", "Sc", "Sc", "C", "C", "C", "C", "C", "C", "C", "Si", "Si", "Si", "Si", "Si", "Si", "Si", "C", "C", "C", "C", "C", "C", "C", "Si", "Si", "Si", "Si", "Si", "Si", "Si", "C", "C", "C", "C", "C", "C", "C", "Si", "Si", "Si", "Si", "Si", "Si", "Si", "C", "C", "C", "C", "C", "C", "C", "Si", "Si", "Si", "Si", "Si", "Si", "Si", "C", "C", "C", "C", "C", "C", "C", "Si", "Si", "Si", "Si", "Si", "Si", "Si", "C", "C", "C", "C", "C", "C", "C", "Si", "Si", "Si", "Si", "Si", "Si", "Si", "C", "C", "C", "C", "C", "C", "C", "Si", "Si", "Si", "Si", "Si", "Si", "Si", "C", "C", "C", "C", "C", "C", "C", "Si", "Si", "Si", "Si", "Si", "Si", "Si", "C", "C", "C", "C", "C", "C", "C", "Si", "Si", "Si", "Si", "Si", "Si", "Sc", "Ag", "Ag", "Ag", "Sc", "Sc", "Sc", "Ag", "Ag", "Ag", "Sc", "Sc", "Sc", "Ag", "Ag", "Ag", "Sc", "Sc", "Sc", "Ag", "Ag", "Ag", "Sc", "Sc", "Sc"], "cartesian_positions_angstrom": [[-2.513, 6.512, -14.791], [-4.639, -2.766, -14.934], [-4.123, 1.939, -14.698], [-1.233, 1.456, -14.928], [-6.14, -0.211, -14.776], [-2.221, 3.689, -13.571], [-6.664, 2.86, -13.535], [-3.33, -0.759, -13.564], [-4.616, 4.467, -12.357], [-5.933, -1.908, -12.132], [-1.648, 6.098, -12.027], [-4.672, 1.074, -12.025], [-1.54, 0.907, -11.872], [-6.16, -0.006, -10.454], [-4.572, -2.674, -10.43], [-3.105, 5.288, -10.431], [-4.634, 2.707, -10.422], [-3.103, 0.068, -10.436], [-1.602, 7.941, -10.427], [-1.466, 2.635, -10.42], [-1.548, 4.397, -9.785], [-4.592, -0.888, -9.789], [-6.181, 1.806, -9.777], [-6.087, -3.591, -9.752], [-1.617, -0.928, -9.76], [-3.077, 1.855, -9.756], [-4.616, 4.439, -9.706], [-1.538, 4.434, -7.889], [-6.162, 1.773, -7.886], [-4.617, -0.884, -7.891], [-6.141, -3.566, -7.869], [-1.559, -0.894, -7.874], [-3.075, 1.788, -7.872], [-4.617, 4.439, -7.84], [-6.151, -1.777, -7.251], [-1.545, 6.209, -7.252], [-4.619, 0.888, -7.252], [-1.54, 0.886, -7.246], [-6.152, 3.542, -7.224], [-3.073, 3.557, -7.227], [-3.09, -1.775, -7.227], [-1.54, 0.887, -5.354], [-3.075, 3.553, -5.343], [-6.152, -1.778, -5.357], [-1.543, 6.214, -5.358], [-3.082, -1.775, -5.343], [-4.616, 0.888, -5.358], [-6.153, 3.546, -5.342], [-6.154, -3.553, -4.721], [-1.537, 4.44, -4.72], [-4.618, -0.887, -4.72], [-6.154, 1.772, -4.72], [-1.54, -0.889, -4.72], [-3.078, 1.775, -4.721], [-4.615, 4.439, -4.716], [-6.152, -3.552, -2.836], [-1.538, 4.44, -2.836], [-4.614, -0.888, -2.836], [-6.152, 1.776, -2.836], [-1.538, -0.888, -2.836], [-3.076, 1.776, -2.836], [-4.614, 4.44, -2.836], [-4.614, -2.664, -2.205], [-6.152, 0.0, -2.205], [-3.076, 0.0, -2.205], [-4.614, 2.664, -2.205], [0.0, 0.0, -2.205], [-1.538, 2.664, -2.205], [-3.076, 5.327, -2.205], [-4.614, -2.664, -0.312], [-6.152, 0.0, -0.312], [-3.076, 0.0, -0.312], [-4.614, 2.664, -0.312], [0.0, 0.0, -0.312], [-1.538, 2.664, -0.312], [-3.076, 5.327, -0.312], [-6.152, -3.552, 0.312], [-1.538, 4.44, 0.312], [-4.614, -0.888, 0.312], [-6.152, 1.776, 0.312], [-1.538, -0.888, 0.312], [-3.076, 1.776, 0.312], [-4.614, 4.44, 0.312], [-6.152, -3.552, 2.199], [-1.538, 4.44, 2.199], [-4.614, -0.888, 2.199], [-6.152, 1.776, 2.199], [-1.538, -0.888, 2.199], [-3.076, 1.776, 2.199], [-4.614, 4.44, 2.199], [-1.538, 0.888, 2.83], [-3.076, 3.552, 2.83], [-6.152, -1.776, 2.83], [-1.538, 6.215, 2.83], [-3.076, -1.776, 2.83], [-4.614, 0.888, 2.83], [-6.152, 3.552, 2.83], [-1.539, 0.887, 4.721], [-3.076, 3.552, 4.722], [-6.151, -1.778, 4.721], [-1.539, 6.213, 4.721], [-3.078, -1.778, 4.722], [-4.615, 0.887, 4.721], [-6.151, 3.548, 4.722], [-6.15, -3.554, 5.349], [-1.536, 4.437, 5.352], [-4.615, -0.888, 5.353], [-6.154, 1.772, 5.354], [-1.54, -0.891, 5.349], [-3.078, 1.776, 5.35], [-4.615, 4.437, 5.358], [-6.146, -3.555, 7.234], [-1.542, -0.895, 7.232], [-3.08, 1.779, 7.234], [-6.159, 1.77, 7.243], [-4.613, -0.883, 7.241], [-1.532, 4.432, 7.239], [-4.615, 4.436, 7.244], [-3.072, 0.003, 7.858], [-1.546, 7.989, 7.862], [-1.535, 2.655, 7.858], [-6.152, -0.003, 7.886], [-4.608, -2.66, 7.887], [-3.073, 5.315, 7.883], [-4.624, 2.662, 7.891], [-0.016, 0.015, 9.769], [-3.053, -0.002, 9.765], [-1.548, 2.642, 9.764], [-4.685, -2.602, 9.74], [-2.984, 5.35, 9.731], [-4.638, 2.565, 9.749], [-6.152, -0.004, 9.823], [-6.132, -3.531, 10.384], [-1.53, -0.925, 10.379], [-3.103, 1.781, 10.379], [-4.597, -0.883, 10.394], [-6.174, 1.78, 10.405], [-1.542, 4.419, 10.396], [-4.608, 4.441, 10.856], [-3.046, -0.936, 12.555], [-2.344, 3.136, 12.558], [-6.852, 3.16, 12.57], [-4.583, 1.44, 13.156], [-1.998, 5.973, 13.194], [-5.664, -2.078, 13.194], [-4.59, 4.458, 14.044], [-1.53, 0.882, 14.148], [-6.138, 0.022, 15.244], [-3.405, -0.944, 15.369], [-6.66, 2.905, 15.366], [-2.168, 3.422, 15.353], [-2.41, 6.192, 16.578], [-4.216, 1.7, 16.612], [-5.648, -2.473, 16.642], [-6.317, 0.067, 18.282], [-1.495, 0.906, 17.427], [-4.571, 4.456, 17.41], [-3.732, -0.796, 18.126], [-6.644, 2.722, 18.199], [-2.062, 3.508, 18.176], [-3.151, 6.482, 19.656], [-3.862, 1.887, 19.558], [-5.359, -2.873, 19.605]]}}, {"contact_face": "(111)", "contact_strains_percent": [-4.5, -4.5], "area_angstrom2": 73.7, "formula": "C81Ag23Sc28Si81", "electron_barrier_eV": 1.33, "hole_barrier_eV": 1.8, "interface_energy_J_per_m2": 0.96, "rough_electron_barrier_at_the_opposite_face_eV": 1.05, "k_mesh": [4, 4, 1], "largest_force_eV_per_angstrom": 0.098, "relaxation_settled": true, "thickest_mixed_layer_angstrom": 0.0, "contact_atoms": 51, "contact_atoms_over_3.6_angstrom_from_the_semiconductors": 32, "structure_from_the_learned_potential": {"lattice_angstrom": [[9.227, 0.0, 0.0], [-4.614, 7.991, 0.0], [-1.537, 1.708, 36.516]], "species": ["Ag", "Sc", "Ag", "Ag", "Sc", "Sc", "Ag", "Ag", "Ag", "Ag", "Ag", "Sc", "Sc", "Sc", "Sc", "Sc", "Sc", "Sc", "C", "C", "C", "C", "C", "C", "C", "C", "C", "Si", "Si", "Si", "Si", "Si", "Si", "Si", "Si", "Si", "C", "C", "C", "C", "C", "C", "C", "C", "C", "Si", "Si", "Si", "Si", "Si", "Si", "Si", "Si", "Si", "C", "C", "C", "C", "C", "C", "C", "C", "C", "Si", "Si", "Si", "Si", "Si", "Si", "Si", "Si", "Si", "C", "C", "C", "C", "C", "C", "C", "C", "C", "Si", "Si", "Si", "Si", "Si", "Si", "Si", "Si", "Si", "C", "C", "C", "C", "C", "C", "C", "C", "C", "Si", "Si", "Si", "Si", "Si", "Si", "Si", "Si", "Si", "C", "C", "C", "C", "C", "C", "C", "C", "C", "Si", "Si", "Si", "Si", "Si", "Si", "Si", "Si", "Si", "C", "C", "C", "C", "C", "C", "C", "C", "C", "Si", "Si", "Si", "Si", "Si", "Si", "Si", "Si", "Si", "C", "C", "C", "C", "C", "C", "C", "C", "C", "Si", "Si", "Si", "Si", "Si", "Si", "Si", "Si", "Si", "C", "C", "C", "C", "C", "C", "C", "C", "C", "Si", "Si", "Si", "Si", "Si", "Si", "Si", "Si", "Si", "Sc", "Sc", "Sc", "Ag", "Ag", "Ag", "Sc", "Sc", "Sc", "Ag", "Ag", "Ag", "Ag", "Sc", "Sc", "Sc", "Sc", "Ag", "Ag", "Ag", "Ag", "Sc", "Sc", "Sc", "Sc", "Ag", "Ag", "Ag", "Ag", "Sc", "Sc", "Sc", "Sc"], "cartesian_positions_angstrom": [[0.262, 0.093, -15.201], [3.168, 4.888, -15.073], [5.714, 0.21, -15.13], [5.385, 3.076, -14.731], [0.765, 2.884, -15.036], [-1.625, 7.282, -14.889], [-1.518, 4.461, -14.488], [3.08, 1.896, -14.082], [7.705, 1.664, -13.655], [0.832, 5.781, -13.715], [5.347, 5.835, -13.627], [1.32, 0.743, -12.167], [3.037, 7.082, -12.328], [3.058, 3.768, -12.012], [6.187, 3.572, -11.995], [4.797, 0.752, -12.142], [-0.025, 3.58, -11.962], [-1.524, 6.169, -11.905], [4.622, 2.666, -10.502], [1.526, 2.667, -10.488], [-1.538, 7.979, -10.476], [4.579, 7.967, -10.438], [3.071, 5.363, -10.402], [1.565, 7.968, -10.435], [-1.539, 2.714, -10.393], [-3.032, 5.298, -10.378], [-0.041, 5.3, -10.372], [3.074, 1.766, -9.82], [4.63, 4.489, -9.766], [-3.12, 7.073, -9.775], [-0.049, 1.753, -9.785], [6.198, 1.756, -9.788], [1.521, 4.49, -9.752], [0.042, 7.073, -9.765], [3.075, 7.104, -9.694], [-1.542, 4.428, -9.637], [3.076, 1.776, -7.92], [4.614, 4.432, -7.881], [-3.074, 7.101, -7.886], [0.0, 1.777, -7.892], [6.149, 1.776, -7.893], [1.535, 4.433, -7.873], [-0.003, 7.101, -7.88], [3.074, 7.103, -7.837], [-1.538, 4.435, -7.793], [1.54, 0.888, -7.26], [3.076, 3.544, -7.252], [4.611, 0.889, -7.259], [4.619, 6.21, -7.231], [7.689, 0.895, -7.234], [0.007, 3.542, -7.22], [6.143, 3.542, -7.223], [-1.539, 6.222, -7.224], [1.532, 6.21, -7.226], [1.535, 6.214, -5.346], [4.613, 0.888, -5.366], [3.076, 3.548, -5.361], [4.617, 6.213, -5.35], [7.689, 0.892, -5.351], [6.146, 3.547, -5.344], [-1.539, 6.221, -5.344], [1.539, 0.888, -5.366], [0.005, 3.546, -5.341], [3.076, 7.103, -4.722], [6.149, 1.774, -4.719], [4.611, 4.437, -4.719], [-3.075, 7.106, -4.72], [0.003, 1.773, -4.719], [-1.538, 4.438, -4.721], [-0.002, 7.106, -4.72], [3.076, 1.773, -4.726], [1.54, 4.436, -4.719], [3.076, 7.103, -2.836], [6.152, 1.776, -2.836], [4.614, 4.44, -2.836], [-3.076, 7.103, -2.836], [0.0, 1.776, -2.836], [-1.538, 4.44, -2.836], [0.0, 7.103, -2.836], [3.076, 1.776, -2.836], [1.538, 4.44, -2.836], [0.0, 0.0, -2.205], [7.69, 2.664, -2.205], [6.152, 5.327, -2.205], [-1.538, 7.991, -2.205], [1.538, 2.664, -2.205], [0.0, 5.327, -2.205], [1.538, 7.991, -2.205], [4.614, 2.664, -2.205], [3.076, 5.327, -2.205], [0.0, 0.0, -0.312], [7.69, 2.664, -0.312], [6.152, 5.327, -0.312], [-1.538, 7.991, -0.312], [1.538, 2.664, -0.312], [0.0, 5.327, -0.312], [1.538, 7.991, -0.312], [4.614, 2.664, -0.312], [3.076, 5.327, -0.312], [3.076, 7.103, 0.312], [6.152, 1.776, 0.312], [4.614, 4.44, 0.312], [-3.076, 7.103, 0.312], [0.0, 1.776, 0.312], [-1.538, 4.44, 0.312], [0.0, 7.103, 0.312], [3.076, 1.776, 0.312], [1.538, 4.44, 0.312], [3.076, 7.103, 2.199], [6.152, 1.776, 2.199], [4.614, 4.44, 2.199], [-3.076, 7.103, 2.199], [0.0, 1.776, 2.199], [-1.538, 4.44, 2.199], [0.0, 7.103, 2.199], [3.076, 1.776, 2.199], [1.538, 4.44, 2.199], [1.538, 6.215, 2.83], [4.614, 0.888, 2.83], [3.076, 3.552, 2.83], [4.614, 6.215, 2.83], [7.69, 0.888, 2.83], [6.152, 3.552, 2.83], [-1.538, 6.215, 2.83], [1.538, 0.888, 2.83], [0.0, 3.552, 2.83], [1.538, 6.217, 4.724], [4.616, 0.893, 4.73], [3.08, 3.551, 4.73], [4.618, 6.214, 4.73], [7.689, 0.894, 4.729], [6.153, 3.553, 4.727], [-1.541, 6.214, 4.73], [1.539, 0.89, 4.737], [-0.003, 3.551, 4.729], [3.08, 7.107, 5.335], [6.152, 1.783, 5.352], [4.619, 4.437, 5.351], [-3.075, 7.104, 5.355], [-0.001, 1.777, 5.354], [-1.542, 4.438, 5.352], [-0.004, 7.106, 5.336], [3.078, 1.777, 5.355], [1.538, 4.437, 5.336], [3.084, 7.111, 7.22], [1.538, 4.432, 7.219], [-0.007, 7.11, 7.221], [-1.545, 4.437, 7.256], [4.623, 4.437, 7.256], [6.153, 1.787, 7.256], [0.002, 1.778, 7.26], [3.076, 1.778, 7.262], [-3.075, 7.107, 7.262], [3.07, 5.332, 7.822], [1.538, 7.987, 7.828], [0.006, 5.332, 7.828], [-1.536, 7.993, 7.88], [-4.614, 7.995, 7.879], [1.538, 2.667, 7.881], [-1.53, 2.662, 7.892], [-3.074, 5.338, 7.892], [4.608, 2.661, 7.892], [3.061, 5.336, 9.689], [1.536, 7.98, 9.698], [0.012, 5.336, 9.698], [4.609, 7.994, 9.804], [-1.537, 7.992, 9.806], [1.534, 2.668, 9.805], [-3.075, 5.353, 9.823], [-1.518, 2.654, 9.824], [4.591, 2.652, 9.826], [4.579, 4.461, 10.36], [6.155, 1.743, 10.373], [-1.502, 4.457, 10.376], [3.062, 7.094, 10.366], [1.537, 4.457, 10.375], [0.013, 7.093, 10.378], [3.039, 1.759, 10.468], [-3.078, 7.144, 10.464], [0.029, 1.76, 10.477], [4.641, 2.695, 12.472], [6.147, 5.285, 12.459], [7.666, 2.694, 12.52], [3.043, 5.353, 12.456], [1.537, 8.0, 12.457], [-0.011, 5.335, 12.506], [1.538, 2.787, 12.951], [-1.437, 7.949, 12.947], [4.515, 7.938, 12.955], [1.532, 6.227, 14.714], [3.72, 2.146, 15.026], [-0.604, 2.112, 15.12], [-3.023, 6.362, 14.944], [-0.706, 4.792, 15.327], [3.845, 4.868, 15.144], [6.203, 0.915, 15.168], [1.564, 0.893, 15.93], [3.857, 7.432, 16.487], [6.123, 3.556, 16.092], [-0.664, 7.48, 16.243], [1.574, 3.615, 16.74], [4.221, 1.94, 17.815], [1.509, 6.527, 17.785], [-1.117, 2.086, 17.985], [-2.823, 6.081, 17.645], [6.121, 0.777, 19.588], [3.92, 4.844, 17.945], [1.508, 1.007, 18.725], [-0.52, 4.768, 18.627], [2.016, 3.703, 19.653], [-1.075, 7.351, 19.881], [5.846, 3.829, 19.922], [4.233, 7.09, 19.765]]}, "structure_relaxed_in_r2scan": {"lattice_angstrom": [[9.227, 0.0, 0.0], [-4.614, 7.991, 0.0], [-1.535, 1.775, 36.533]], "species": ["Ag", "Sc", "Ag", "Ag", "Sc", "Sc", "Ag", "Ag", "Ag", "Ag", "Ag", "Sc", "Sc", "Sc", "Sc", "Sc", "Sc", "Sc", "C", "C", "C", "C", "C", "C", "C", "C", "C", "Si", "Si", "Si", "Si", "Si", "Si", "Si", "Si", "Si", "C", "C", "C", "C", "C", "C", "C", "C", "C", "Si", "Si", "Si", "Si", "Si", "Si", "Si", "Si", "Si", "C", "C", "C", "C", "C", "C", "C", "C", "C", "Si", "Si", "Si", "Si", "Si", "Si", "Si", "Si", "Si", "C", "C", "C", "C", "C", "C", "C", "C", "C", "Si", "Si", "Si", "Si", "Si", "Si", "Si", "Si", "Si", "C", "C", "C", "C", "C", "C", "C", "C", "C", "Si", "Si", "Si", "Si", "Si", "Si", "Si", "Si", "Si", "C", "C", "C", "C", "C", "C", "C", "C", "C", "Si", "Si", "Si", "Si", "Si", "Si", "Si", "Si", "Si", "C", "C", "C", "C", "C", "C", "C", "C", "C", "Si", "Si", "Si", "Si", "Si", "Si", "Si", "Si", "Si", "C", "C", "C", "C", "C", "C", "C", "C", "C", "Si", "Si", "Si", "Si", "Si", "Si", "Si", "Si", "Si", "C", "C", "C", "C", "C", "C", "C", "C", "C", "Si", "Si", "Si", "Si", "Si", "Si", "Si", "Si", "Si", "Sc", "Sc", "Sc", "Ag", "Ag", "Ag", "Sc", "Sc", "Sc", "Ag", "Ag", "Ag", "Ag", "Sc", "Sc", "Sc", "Sc", "Ag", "Ag", "Ag", "Ag", "Sc", "Sc", "Sc", "Sc", "Ag", "Ag", "Ag", "Ag", "Sc", "Sc", "Sc", "Sc"], "cartesian_positions_angstrom": [[0.338, 0.115, -15.233], [3.13, 4.773, -15.159], [5.759, 0.135, -15.059], [5.295, 2.982, -14.71], [0.688, 2.94, -15.053], [-1.565, 7.208, -14.81], [-1.586, 4.431, -14.504], [2.941, 1.858, -14.076], [7.719, 1.636, -13.591], [0.832, 5.693, -13.769], [5.282, 5.79, -13.676], [1.3, 0.725, -12.189], [2.985, 6.994, -12.397], [3.08, 3.741, -12.015], [6.194, 3.624, -12.04], [4.773, 0.782, -12.166], [-0.002, 3.585, -11.957], [-1.511, 6.188, -11.9], [4.618, 2.679, -10.499], [1.529, 2.678, -10.467], [-1.541, 7.985, -10.453], [4.589, 7.974, -10.432], [3.068, 5.36, -10.408], [1.552, 7.977, -10.444], [-1.536, 2.71, -10.4], [-3.036, 5.311, -10.364], [-0.03, 5.311, -10.36], [3.073, 1.768, -9.823], [4.628, 4.498, -9.773], [-3.119, 7.082, -9.77], [-0.042, 1.751, -9.788], [6.194, 1.762, -9.806], [1.532, 4.496, -9.749], [0.045, 7.087, -9.763], [3.076, 7.114, -9.731], [-1.54, 4.435, -9.67], [3.08, 1.78, -7.913], [4.615, 4.438, -7.88], [-3.071, 7.105, -7.876], [0.001, 1.781, -7.887], [6.151, 1.782, -7.897], [1.539, 4.438, -7.865], [-0.002, 7.106, -7.872], [3.074, 7.107, -7.853], [-1.536, 4.438, -7.806], [1.541, 0.892, -7.262], [3.079, 3.548, -7.254], [4.615, 0.894, -7.261], [4.617, 6.217, -7.241], [7.689, 0.894, -7.247], [0.007, 3.547, -7.229], [6.145, 3.548, -7.235], [-1.537, 6.223, -7.231], [1.537, 6.218, -7.235], [1.537, 6.214, -5.344], [4.614, 0.89, -5.358], [3.078, 3.55, -5.354], [4.616, 6.214, -5.347], [7.69, 0.893, -5.351], [6.149, 3.549, -5.343], [-1.537, 6.22, -5.34], [1.54, 0.891, -5.36], [0.005, 3.548, -5.339], [3.076, 7.105, -4.725], [6.15, 1.776, -4.723], [4.613, 4.438, -4.723], [-3.074, 7.107, -4.724], [0.003, 1.775, -4.723], [-1.538, 4.439, -4.724], [0.0, 7.107, -4.723], [3.077, 1.776, -4.728], [1.54, 4.438, -4.722], [3.076, 7.103, -2.836], [6.152, 1.776, -2.836], [4.614, 4.44, -2.836], [-3.076, 7.103, -2.836], [0.0, 1.776, -2.836], [-1.538, 4.44, -2.836], [0.0, 7.103, -2.836], [3.076, 1.776, -2.836], [1.538, 4.44, -2.836], [0.0, 0.0, -2.205], [7.69, 2.664, -2.205], [6.152, 5.327, -2.205], [-1.538, 7.991, -2.205], [1.538, 2.664, -2.205], [0.0, 5.327, -2.205], [1.538, 7.991, -2.205], [4.614, 2.664, -2.205], [3.076, 5.327, -2.205], [0.0, 0.0, -0.312], [7.69, 2.664, -0.312], [6.152, 5.327, -0.312], [-1.538, 7.991, -0.312], [1.538, 2.664, -0.312], [0.0, 5.327, -0.312], [1.538, 7.991, -0.312], [4.614, 2.664, -0.312], [3.076, 5.327, -0.312], [3.076, 7.103, 0.312], [6.152, 1.776, 0.312], [4.614, 4.44, 0.312], [-3.076, 7.103, 0.312], [0.0, 1.776, 0.312], [-1.538, 4.44, 0.312], [0.0, 7.103, 0.312], [3.076, 1.776, 0.312], [1.538, 4.44, 0.312], [3.076, 7.103, 2.199], [6.152, 1.776, 2.199], [4.614, 4.44, 2.199], [-3.076, 7.103, 2.199], [0.0, 1.776, 2.199], [-1.538, 4.44, 2.199], [0.0, 7.103, 2.199], [3.076, 1.776, 2.199], [1.538, 4.44, 2.199], [1.538, 6.215, 2.83], [4.614, 0.888, 2.83], [3.076, 3.552, 2.83], [4.614, 6.215, 2.83], [7.69, 0.888, 2.83], [6.152, 3.552, 2.83], [-1.538, 6.215, 2.83], [1.538, 0.888, 2.83], [0.0, 3.552, 2.83], [1.537, 6.214, 4.717], [4.615, 0.89, 4.723], [3.08, 3.549, 4.722], [4.616, 6.211, 4.722], [7.687, 0.889, 4.721], [6.151, 3.551, 4.723], [-1.539, 6.212, 4.723], [1.538, 0.886, 4.725], [-0.004, 3.551, 4.721], [3.077, 7.103, 5.34], [6.151, 1.779, 5.356], [4.617, 4.436, 5.357], [-3.075, 7.1, 5.352], [-0.003, 1.776, 5.349], [-1.542, 4.436, 5.356], [-0.002, 7.103, 5.342], [3.076, 1.775, 5.353], [1.538, 4.436, 5.339], [3.08, 7.105, 7.216], [1.536, 4.432, 7.215], [-0.004, 7.104, 7.222], [-1.542, 4.436, 7.254], [4.619, 4.435, 7.253], [6.151, 1.78, 7.253], [-0.003, 1.777, 7.237], [3.076, 1.774, 7.244], [-3.076, 7.1, 7.244], [3.066, 5.33, 7.842], [1.54, 7.981, 7.849], [0.008, 5.33, 7.851], [-1.537, 7.988, 7.874], [-4.616, 7.992, 7.869], [1.535, 2.663, 7.87], [-1.531, 2.658, 7.893], [-3.076, 5.334, 7.894], [4.606, 2.658, 7.894], [3.064, 5.33, 9.711], [1.54, 7.98, 9.722], [0.01, 5.329, 9.723], [4.611, 7.993, 9.764], [-1.539, 7.988, 9.78], [1.532, 2.661, 9.767], [-3.078, 5.351, 9.812], [-1.516, 2.65, 9.808], [4.588, 2.648, 9.81], [4.585, 4.45, 10.38], [6.155, 1.754, 10.395], [-1.515, 4.446, 10.396], [3.075, 7.095, 10.421], [1.54, 4.44, 10.428], [0.011, 7.094, 10.422], [3.023, 1.753, 10.453], [-3.085, 7.156, 10.45], [0.042, 1.749, 10.465], [4.649, 2.695, 12.466], [6.134, 5.275, 12.457], [7.651, 2.689, 12.518], [3.031, 5.341, 12.58], [1.512, 7.941, 12.572], [0.012, 5.358, 12.608], [1.538, 2.802, 13.041], [-1.477, 7.957, 12.932], [4.48, 7.913, 13.048], [1.582, 6.19, 14.851], [3.791, 2.092, 14.976], [-0.605, 2.136, 15.089], [-3.005, 6.326, 14.928], [-0.64, 4.847, 15.494], [3.816, 4.862, 15.45], [6.247, 0.812, 15.358], [1.591, 0.881, 15.68], [3.993, 7.522, 16.748], [6.185, 3.52, 15.5], [-0.791, 7.5, 16.682], [1.573, 3.523, 16.849], [4.315, 2.163, 17.784], [1.59, 6.52, 17.846], [-1.117, 2.315, 17.991], [-2.922, 5.795, 17.653], [6.176, 0.844, 19.57], [3.78, 4.904, 18.371], [1.533, 0.922, 18.442], [-0.444, 4.941, 18.667], [1.824, 3.493, 19.7], [-1.055, 7.49, 19.763], [5.798, 3.818, 20.108], [4.283, 7.254, 19.815]]}}], "notes_on_the_results": {"notes": ["the search could add or remove atoms at the chemical potentials given, as if from a reservoir, and the interface energy includes what that gained; had the two crystals been their only source, with pure elements left over, the same cells would give 1.13 J/m², or less if those elements reacted in turn"]}, "run_times": ["structure search with the learned potential PET-MAD, 3 runs (163 to 213 atoms): 718 to 1,197 s each on 16 vCPUs (AMD EPYC).", "r²SCAN relaxation in our DFT code, 3 runs (163 to 213 atoms): 148 to 508 s each on 16 vCPUs (AMD EPYC, Intel Xeon).", "r²SCAN single point in our DFT code (192 atoms): 859 s on 16 vCPUs (AMD EPYC).", "r²SCAN single point in our DFT code, 2 runs (163 to 213 atoms): 169 to 359 s each on 16 vCPUs (AMD EPYC, Intel Xeon)."]}